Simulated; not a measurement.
{"formula": "MgZnO2", "space_group": "Pmc2_1", "property": "electric field gradients and quadrupole couplings", "method": {"name": "r²SCAN", "program": "dft", "known_error": "In our tests on 74 crystals, 83 quadrupole couplings of various elements lay typically 10% from the measured ones, and within 25% four times in five, though small ones can be far off."}, "notes": ["The gradients are for atoms at rest. Vzz is the tensor's principal value of largest size. A coupling is the size of eQVzz/h, for the isotope's tabulated quadrupole moment Q (Stone, IAEA, INDC(NDS)-0833, 2021). A site's number counts its element's sites in the structure's order.", "The remaining notes are on the crystal's structure and ground state.", "The gap in r²SCAN is typically 20 to 30% too narrow, by our tests."], "caution": "Some of these results are doubtful; see the notes after them.", "structure": {"cell": {"a": 3.265, "b": 5.614, "c": 5.153}, "sites": [["Mg", "2a", 0, 0.1706, 0], ["Zn", "2b", 0.5, 0.3329, 0.5002], ["O", "2a", 0, 0.1638, 0.6163], ["O", "2b", 0.5, 0.3324, 0.1146]], "relaxed_in": "r²SCAN", "starting_structure": "an ordered model of a disordered alloy, made by putting other elements into a structure from the Materials Project or the Crystallography Open Database and relaxing it with the learned potential PET-OMat"}, "values": {"sites": {"Mg": {"Vzz_1e21_V_per_m2": 0.42, "asymmetry": 0.72, "isotope": "25Mg", "quadrupole_coupling_size_MHz": 2.03, "highest_NQR_line_MHz": 0.561}, "Zn": {"Vzz_1e21_V_per_m2": 0.82, "asymmetry": 0.54, "Vzz_axis": "towards a neighbouring O", "isotope": "67Zn", "quadrupole_coupling_size_MHz": 2.42, "highest_NQR_line_MHz": 0.691}, "O1": {"Vzz_1e21_V_per_m2": 3.66, "asymmetry": 0.91, "isotope": "17O", "quadrupole_coupling_size_MHz": 2.27, "highest_NQR_line_MHz": 0.609}, "O2": {"Vzz_1e21_V_per_m2": -3.44, "asymmetry": 0.84, "isotope": "17O", "quadrupole_coupling_size_MHz": 2.13, "highest_NQR_line_MHz": 0.578}}}, "ground_state": {"method": "r²SCAN", "program": "dft", "energy_above_hull_meV_per_atom": 51, "magnetic_order": "none"}, "notes_on_the_results": {"notes": ["Where the asymmetry is near 1, Vzz's sign and axis say little."]}, "run_times": {"this_property": ["r²SCAN single point with electric field gradients (8 atoms, 400 k-points): 11 s on 4 vCPUs (AMD EPYC)."]}}